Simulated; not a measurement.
{"formula": "Ag2FeI4", "space_group": "I-42m", "property": "electric field gradients and quadrupole couplings", "method": {"name": "r²SCAN+U+rVV10 (U = 2.5 eV on Fe)", "program": "dft", "known_error": "In our tests on 74 crystals, none a known magnet or with a U, 83 quadrupole couplings lay typically 10% from the measured ones, but small ones can be far off, and in four salts with nearly degenerate d orbitals Fe's Mössbauer splittings were mostly 1.6 to 3 times too large."}, "notes": ["The gradients are for atoms at rest. Vzz is the tensor's principal value of largest size. A coupling is the size of eQVzz/h, for the isotope's tabulated quadrupole moment Q (Stone, IAEA, INDC(NDS)-0833, 2021).", "Spin–orbit coupling is left out, which can move the gradients at and beside I. In our tests it moved some heavy elements' by next to nothing, and Bi's in Bi₂Se₃ by over half.", "The gradients are those of the magnetic state, whose order, uneven filling of the orbitals or slight distortion can give a site a gradient or an asymmetry that the structure's symmetry forbids. Where it makes a site's atoms differ, the largest is given. An NQR line leaves out the hyperfine field of that order, which would split it.", "The remaining notes are on the crystal's structure and ground state.", "In our tests on five chlorides and bromides, the gap in r²SCAN with a U was up to 1.5 eV too narrow.", "With spin–orbit coupling a gap in r²SCAN+U+rVV10 is usually too narrow, so it needn't be nearer the real one than the gap without.", "r²SCAN+U+rVV10 can choose the wrong magnetic order, or give one to a crystal that really has none."], "caution": "The crystal's structure or ground state is in some doubt; see the notes after the results.", "values": {"sites": {"Ag": {"Vzz_1e21_V_per_m2": -1.28, "asymmetry": 0.0}, "Fe": {"Vzz_1e21_V_per_m2": 20.5, "asymmetry": 0.0}, "I": {"Vzz_1e21_V_per_m2": -17.5, "asymmetry": 0.71, "Vzz_axis": "at 76° to its shortest bond (to Fe)", "isotope": "127I", "quadrupole_coupling_size_MHz": 291, "highest_NQR_line_MHz": 80.6}}}, "structure": {"cell": {"a": 6.346, "c": 12.406}, "sites": [["Ag", "4d", 0, 0.5, 0.25], ["Fe", "2a", 0, 0, 0], ["I", "8i", 0.2527, 0.2527, 0.1128]], "relaxed_in": "r²SCAN+U+rVV10 (U = 2.5 eV on Fe)", "starting_structure": "a calculated one, made by putting other elements into a structure from the Materials Project or the Crystallography Open Database and relaxing it with the learned potential PET-OMat"}, "ground_state": {"method": "r²SCAN+U+rVV10", "program": "dft", "energy_above_hull_meV_per_atom": 30, "magnetic_order": "antiferromagnetic"}, "notes_on_the_results": {"notes": ["By Löwdin's projections, I's p orbital along the axis of Vzz holds 1.90 electrons, and the two across it 1.79 each on average. These counts move charge from anions to cations, so they compare only between sites with like neighbours, and to about 0.03 electron. In our tests an imbalance of under 0.2 electron followed the gradient poorly.", "The remaining notes are on the crystal's structure and ground state.", "The electrons with a U may settle in several states, and this is the lowest that a search found in this cell."]}, "run_times": {"this_property": ["r²SCAN+U+rVV10 single point with electric field gradients (14 atoms, 108 k-points, spin-polarised): 62 s on 16 vCPUs (Intel Xeon).", "r²SCAN+U+rVV10 single point (14 atoms, 108 k-points, spin-polarised): 1.7 min on 16 vCPUs (Intel Xeon).", "Together these used 44 vCPU-minutes."]}}